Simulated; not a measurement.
{"material": "amorphous GaNdO₃ on InGaAs₂", "family": "amorphous insulators on silicon, germanium and other cubic channels", "design": {"channel": "InGaAs2", "host": "Ga", "guest": "Nd", "share": 0.5, "nitrogen": 0}, "what": "one cell of amorphous GaNdO₃", "formula": "Ga21Nd21O63", "method": "Quenched from the melt with the learned potential PET-MAD, which also gave the vibrations, and relaxed with its cell in r²SCAN (our DFT code). The gap with vibrations is from one snapshot, so its difference from the gap at rest is noisy. A gap is at Γ. It passes over one filled level for every 20 anions, and up to as many empty ones that are spread over fewer than ten atoms. The optical permittivity is from r²SCAN in VASP.", "check_against_measurements": {"summary": "This method failed its check, against internal photoemission from one group on 12 channels and photoemission from seven groups on silicon. Between channels, a change in the insulator's conduction edge over the channel's valence edge was 0.68 eV off (root mean square), where 0.5 was allowed and predicting no change gives 0.70. A change of insulator was 0.69 eV off for electrons, against 0.64, and 0.87 for holes, against 0.92. Without silica, both were about twice as far off as predicting no change. Against internal photoemission, the conduction edges of insulators other than silica lay 0.5 eV too low on silicon, on average, and 0.5 eV too high on germanium. Barriers for holes were 0.7 eV too high on average, and Al₂O₃'s and HfO₂'s on silicon 0.9 to 2.3 eV too high. Nine of the alloy channels weren't compared, SiGe among them. The channel's gap, which the barrier for electrons subtracts, is unchecked, as are the density, the permittivity and the bonds.", "properties": {}}, "known_limit": "Where our DFT code holds a lanthanide's 4f shell in the core, it uses pslibrary's PAW files with an added f projector. That projector was set by agreement with VASP, so a repeat in VASP isn't wholly independent.", "caveats": ["The learned potential treated Nd as La. DFT has Nd with its 4f shell in the core, so the edges leave out any 4f levels.", "By our own rule, a cell is partly crystallised if its cations' strongest Bragg peak is over half a perfect crystal's. Glassy ones have 0.15 to 0.4 of it, and some lie between.", "The hybrid's gaps of these glasses can miss those of real films by about 2 eV either way. Silica's is 9.9 eV against a measured 8.9 (Afanas'ev and Stesmans, 2000)."], "quench_ps": 13.8, "partly_crystallised": false, "density_g_cm3": 6.148, "optical_permittivity_zz": 3.855, "gap_ev": {"r2scan": 3.438, "hse06": 4.448, "dielectric_dependent_pbe0": 5.268, "dielectric_dependent_pbe0_with_vibrations": 5.135}, "cations": {"Ga": {"anions_around": 4.286, "median_bond_angstrom": 1.865}, "Nd": {"anions_around": 7.0, "median_bond_angstrom": 2.454}}, "largest_force_left_ev_angstrom": 0.051, "structure_from_learned_potential": {"lattice_angstrom": [[11.576, 0.0, 0.0], [0.0, 11.576, 0.0], [0.0, 0.0, 11.576]], "sites_fractional": [["O", 0.3499, 0.8268, 0.589], ["Nd", 0.3196, 0.9598, 0.4375], ["O", 0.1183, 0.9041, 0.5369], ["O", 0.1998, 0.1022, 0.7804], ["O", 0.1722, 0.9285, 0.9245], ["O", 0.5533, 0.8352, 0.0179], ["Ga", 0.3086, 0.7357, 0.2389], ["Ga", 0.6804, 0.1969, 0.1883], ["Nd", 0.3867, 0.1758, 0.1542], ["Ga", 0.9044, 0.8866, 0.1032], ["Ga", 0.7089, 0.7038, 0.7844], ["Ga", 0.8109, 0.4604, 0.7286], ["Ga", 0.4207, 0.7565, 0.9971], ["O", 0.5057, 0.0195, 0.5012], ["O", 0.0558, 0.4399, 0.066], ["O", 0.7017, 0.354, 0.2255], ["Ga", 0.0653, 0.8762, 0.3864], ["O", 0.2172, 0.1513, 0.2949], ["O", 0.9367, 0.7945, 0.357], ["Nd", 0.7952, 0.3382, 0.4065], ["O", 0.1786, 0.3472, 0.8939], ["O", 0.3847, 0.9409, 0.8111], ["Nd", 0.2869, 0.274, 0.719], ["Ga", 0.4327, 0.6077, 0.7747], ["O", 0.8077, 0.1554, 0.2797], ["O", 0.0154, 0.7754, 0.0716], ["O", 0.9274, 0.2674, 0.8839], ["O", 0.6579, 0.2389, 0.5279], ["O", 0.6335, 0.6532, 0.2591], ["Nd", 0.0624, 0.0942, 0.6004], ["Nd", 0.2173, 0.8394, 0.7446], ["Ga", 0.9474, 0.638, 0.3263], ["O", 0.4299, 0.2337, 0.3714], ["Nd", 0.6246, 0.0196, 0.976], ["O", 0.3025, 0.8191, 0.0961], ["O", 0.6112, 0.4781, 0.4296], ["O", 0.2174, 0.1393, 0.0238], ["O", 0.7176, 0.4836, 0.9982], ["Ga", 0.0423, 0.6135, 0.0734], ["O", 0.0861, 0.6042, 0.404], ["Nd", 0.0361, 0.4554, 0.5458], ["O", 0.4553, 0.6118, 0.0681], ["Nd", 0.7737, 0.1759, 0.6947], ["Nd", 0.6184, 0.8862, 0.3135], ["O", 0.75, 0.5964, 0.6776], ["Nd", 0.6896, 0.6772, 0.0678], ["O", 0.9876, 0.3802, 0.3684], ["Ga", 0.6781, 0.6202, 0.4078], ["O", 0.9187, 0.5848, 0.1789], ["O", 0.802, 0.7368, 0.9067], ["Ga", 0.0769, 0.108, 0.2294], ["O", 0.1877, 0.6218, 0.1498], ["O", 0.1985, 0.8296, 0.3195], ["Nd", 0.0265, 0.0882, 0.93], ["O", 0.4148, 0.568, 0.6228], ["O", 0.3426, 0.5964, 0.3174], ["O", 0.7685, 0.9481, 0.4491], ["O", 0.2697, 0.3588, 0.1345], ["O", 0.8902, 0.1589, 0.5221], ["O", 0.5759, 0.0763, 0.1901], ["Ga", 0.8728, 0.877, 0.8211], ["O", 0.983, 0.782, 0.7473], ["O", 0.6925, 0.362, 0.7679], ["O", 0.5533, 0.7093, 0.7916], ["O", 0.0248, 0.2186, 0.1265], ["O", 0.7656, 0.858, 0.1642], ["Ga", 0.0369, 0.3572, 0.8187], ["Nd", 0.2789, 0.5208, 0.9861], ["Ga", 0.1511, 0.8607, 0.0654], ["Nd", 0.1501, 0.4567, 0.2719], ["O", 0.1463, 0.6226, 0.6661], ["O", 0.6366, 0.0614, 0.7787], ["Ga", 0.0387, 0.6383, 0.785], ["Nd", 0.839, 0.7855, 0.5471], ["O", 0.933, 0.0223, 0.7496], ["Ga", 0.2766, 0.2452, 0.4206], ["O", 0.3356, 0.6978, 0.8679], ["Ga", 0.1506, 0.2937, 0.0497], ["O", 0.4506, 0.266, 0.6196], ["O", 0.8664, 0.96, 0.9628], ["O", 0.9576, 0.4963, 0.7863], ["Ga", 0.3053, 0.053, 0.901], ["Nd", 0.2788, 0.6482, 0.5037], ["O", 0.8356, 0.5901, 0.4315], ["Ga", 0.8557, 0.0649, 0.3981], ["O", 0.2287, 0.3907, 0.4594], ["O", 0.0483, 0.9779, 0.133], ["O", 0.0891, 0.3038, 0.6759], ["O", 0.2513, 0.1442, 0.5403], ["O", 0.4289, 0.457, 0.834], ["O", 0.4419, 0.1299, 0.956], ["Nd", 0.5641, 0.4281, 0.6145], ["O", 0.4243, 0.8363, 0.3107], ["O", 0.6499, 0.7539, 0.4865], ["O", 0.1082, 0.6248, 0.9239], ["Nd", 0.8608, 0.3693, 0.0797], ["Nd", 0.5068, 0.4814, 0.244], ["Ga", 0.5152, 0.1782, 0.4989], ["O", 0.8539, 0.3801, 0.6007], ["O", 0.7438, 0.8501, 0.7182], ["O", 0.4951, 0.3345, 0.1151], ["Nd", 0.5354, 0.909, 0.6783], ["O", 0.0139, 0.0324, 0.3601], ["O", 0.7158, 0.207, 0.0297], ["Nd", 0.5804, 0.3486, 0.9416]]}, "structure_after_r2scan": {"lattice_angstrom": [[11.445, 0.075, -0.387], [0.075, 11.323, -0.088], [-0.387, -0.088, 11.481]], "sites_fractional": [["O", 0.3313, 0.8408, 0.5964], ["Nd", 0.3329, 0.9705, 0.4405], ["O", 0.0618, 0.8942, 0.5443], ["O", 0.1869, 0.0971, 0.7788], ["O", 0.1405, 0.91, 0.906], ["O", 0.5493, 0.8306, 0.0297], ["Ga", 0.3101, 0.7473, 0.2387], ["Ga", 0.662, 0.216, 0.186], ["Nd", 0.3895, 0.1607, 0.1664], ["Ga", 0.9141, 0.8672, 0.1329], ["Ga", 0.6979, 0.6988, 0.7804], ["Ga", 0.8095, 0.4468, 0.7413], ["Ga", 0.4049, 0.8125, 0.962], ["O", 0.5151, 0.0166, 0.5286], ["O", 0.0586, 0.4361, 0.0791], ["O", 0.7035, 0.3821, 0.2358], ["Ga", 0.0636, 0.8806, 0.3833], ["O", 0.2264, 0.1416, 0.2914], ["O", 0.95, 0.8041, 0.295], ["Nd", 0.7904, 0.3424, 0.4201], ["O", 0.1802, 0.3486, 0.9015], ["O", 0.3785, 0.934, 0.8528], ["Nd", 0.3069, 0.2786, 0.7388], ["Ga", 0.4232, 0.6099, 0.7713], ["O", 0.8031, 0.1796, 0.279], ["O", 0.0019, 0.7635, 0.0489], ["O", 0.9369, 0.2356, 0.8249], ["O", 0.6594, 0.2442, 0.5371], ["O", 0.6386, 0.6574, 0.2616], ["Nd", 0.0606, 0.1052, 0.6102], ["Nd", 0.1833, 0.8347, 0.7315], ["Ga", 0.945, 0.6396, 0.3187], ["O", 0.4269, 0.2069, 0.3733], ["Nd", 0.6697, 0.0032, 0.0036], ["O", 0.2994, 0.821, 0.0865], ["O", 0.6233, 0.485, 0.4398], ["O", 0.2236, 0.1254, 0.0298], ["O", 0.7385, 0.4764, 0.9957], ["Ga", 0.0391, 0.6044, 0.0657], ["O", 0.0915, 0.6134, 0.3994], ["Nd", 0.0421, 0.4639, 0.5348], ["O", 0.4951, 0.5447, 0.0578], ["Nd", 0.7707, 0.1604, 0.7052], ["Nd", 0.6234, 0.8774, 0.3002], ["O", 0.7165, 0.5714, 0.6902], ["Nd", 0.6845, 0.6624, 0.0658], ["O", 0.9708, 0.404, 0.3432], ["Ga", 0.6859, 0.6304, 0.4177], ["O", 0.909, 0.587, 0.1682], ["O", 0.7875, 0.7384, 0.9106], ["Ga", 0.0847, 0.1006, 0.2214], ["O", 0.1902, 0.6314, 0.1513], ["O", 0.209, 0.826, 0.3496], ["Nd", 0.0236, 0.077, 0.929], ["O", 0.4142, 0.5726, 0.6167], ["O", 0.3531, 0.6049, 0.3194], ["O", 0.7812, 0.9524, 0.4253], ["O", 0.2843, 0.3583, 0.1426], ["O", 0.8879, 0.1677, 0.5237], ["O", 0.5811, 0.0678, 0.1861], ["Ga", 0.8672, 0.866, 0.8308], ["O", 0.9691, 0.7645, 0.7482], ["O", 0.6911, 0.3442, 0.7724], ["O", 0.5411, 0.719, 0.7951], ["O", 0.0293, 0.2113, 0.1124], ["O", 0.7583, 0.8641, 0.1479], ["Ga", 0.0433, 0.348, 0.8045], ["Nd", 0.2936, 0.5227, 0.9903], ["Ga", 0.1421, 0.8412, 0.0461], ["Nd", 0.1595, 0.4671, 0.2696], ["O", 0.138, 0.6233, 0.6616], ["O", 0.6412, 0.0477, 0.8022], ["Ga", 0.0387, 0.6234, 0.7866], ["Nd", 0.849, 0.8147, 0.5559], ["O", 0.9239, 0.0012, 0.7407], ["Ga", 0.2776, 0.2405, 0.4283], ["O", 0.3266, 0.696, 0.8658], ["Ga", 0.1581, 0.2932, 0.0522], ["O", 0.438, 0.2758, 0.6047], ["O", 0.8688, 0.9594, 0.9699], ["O", 0.9545, 0.4879, 0.8101], ["Ga", 0.3025, 0.0719, 0.8982], ["Nd", 0.2766, 0.6617, 0.4965], ["O", 0.8518, 0.6251, 0.4435], ["Ga", 0.8617, 0.078, 0.3888], ["O", 0.2242, 0.3896, 0.448], ["O", 0.0584, 0.9618, 0.1351], ["O", 0.1113, 0.319, 0.666], ["O", 0.2435, 0.134, 0.539], ["O", 0.4198, 0.454, 0.8256], ["O", 0.4106, 0.1922, 0.8997], ["Nd", 0.5642, 0.4315, 0.6166], ["O", 0.4239, 0.8585, 0.3004], ["O", 0.653, 0.7701, 0.4857], ["O", 0.1192, 0.6179, 0.9261], ["Nd", 0.8669, 0.3708, 0.1234], ["Nd", 0.5143, 0.4793, 0.2465], ["Ga", 0.5195, 0.1759, 0.5094], ["O", 0.8676, 0.4023, 0.602], ["O", 0.7352, 0.8426, 0.7122], ["O", 0.5182, 0.2998, 0.1381], ["Nd", 0.5304, 0.9106, 0.6998], ["O", 0.0194, 0.0432, 0.3555], ["O", 0.7206, 0.2109, 0.0371], ["Nd", 0.5821, 0.3595, 0.9522]]}, "run_times": ["r²SCAN and HSE06 on the channel's crystal in our DFT code (8 atoms): 279 s on 16 vCPUs (AMD EPYC).", "melt, quench and vibrations of the glass with PET-MAD, 6 runs (105 atoms): 993 to 2,172 s each on 4 vCPUs (AMD EPYC, Intel Xeon).", "r²SCAN relaxation of the glass in our DFT code, 6 runs (105 atoms): 308 to 794 s each on 16 vCPUs (AMD EPYC, Intel Xeon).", "levels of the glass in our DFT code, once with HSE06 and twice with dielectric-dependent PBE0, 6 runs (105 atoms): 303 to 572 s each on 16 vCPUs (AMD EPYC, Intel Xeon).", "melt and quench of the insulator on the channel with PET-MAD, 10 runs (245 atoms): 1,145 to 1,378 s each on 16 vCPUs (AMD EPYC).", "r²SCAN relaxation of the stack in our DFT code, 10 runs (245 atoms): 418 to 848 s each on 16 vCPUs (AMD EPYC, Intel Xeon)."]}